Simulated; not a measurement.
{"formula": "PdAu2Ga8", "space_group": "C2/m", "property": "Bader charges", "method": {"name": "r²SCAN, with Bader's analysis of the density", "program": "our DFT code", "known_error": "In our tests on over 100 crystals, our DFT code's and VASP's mean charges of an element differed by 0.01 e in the median, and by about 0.3 e at most, in perchlorates, where our DFT code's match a calculation with all the electrons."}, "notes": ["Sites are numbered by element in the order of the structure's list, and are given only where an element's atoms differ by 0.05 e or more.", "A Bader charge is not an oxidation state: in a salt it's usually smaller, and in an alloy it also counts how the atoms share the space.", "Our own script averages the atoms' charges, and gives any maximum of the density on a bond between two like atoms of a non-metal or metalloid to those atoms.", "Electrons between the atoms, as in an electride, count as an atom's unless the density has a maximum there.", "The values leave out spin–orbit coupling."], "structure": {"cell": {"a": 19.138, "b": 3.887, "c": 5.408, "beta": 104.1}, "sites": [["Pd", "2a", 0, 0, 0], ["Au", "4i", 0.3271, 0, 0.3224], ["Ga", "4i", 0.0981, 0, 0.4089], ["Ga", "4i", 0.1378, 0, 0.9709], ["Ga", "4i", 0.2774, 0, 0.7397], ["Ga", "4i", 0.4708, 0, 0.2648]], "relaxed_in": "r²SCAN", "starting_structure": "a calculated one from the Alexandria database"}, "values": {"mean_charges_e": {"Pd": -0.82, "Au": -1.0, "Ga": 0.35}, "charges_of_unlike_sites_e": {"Ga1": 0.46, "Ga2": 0.24, "Ga3": 0.43, "Ga4": 0.28}, "mean_basin_volumes_Å3": {"Pd": 19.8, "Au": 23.0, "Ga": 16.2}}, "ground_state": {"method": "r²SCAN", "program": "our DFT code", "energy_above_hull_meV_per_atom": 93, "magnetic_order": "none"}, "run_times": {"this_property": ["Our DFT code, r²SCAN single point with Bader charges (11 atoms, 480 k-points): 25 s on 16 vCPUs (Intel Xeon)."]}}